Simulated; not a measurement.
{"formula": "Ag3Bi2GeTe6", "space_group": "C2/m", "property": "electric field gradients and quadrupole couplings", "method": {"name": "r²SCAN+rVV10", "program": "dft", "known_error": "In our tests on 74 crystals, 83 quadrupole couplings of various elements lay typically 10% from the measured ones, and within 25% four times in five, though small ones can be far off."}, "notes": ["The gradients are for atoms at rest. Vzz is the tensor's principal value of largest size. A coupling is the size of eQVzz/h, for the isotope's tabulated quadrupole moment Q (Stone, IAEA, INDC(NDS)-0833, 2021, and for Bi arXiv:2503.19488). A site's number counts its element's sites in the structure's order. The gradients are calculated with harder PAW data than usual, which can change the gradients at elements other than Bi by about a tenth.", "Spin–orbit coupling is left out, which can move the gradients at and beside Bi and Te. In our tests it moved some heavy elements' by next to nothing, and Bi's in Bi₂Se₃ by over half."], "caution": "Some of these results are doubtful; see the notes after them.", "structure": {"cell": {"a": 18.572, "b": 4.296, "c": 8.519, "beta": 102.3}, "sites": [["Ag", "2a", 0, 0, 0], ["Ag", "4i", 0.3294, 0, 0.6662], ["Bi", "4i", 0.3366, 0, 0.1719], ["Ge", "2c", 0, 0, 0.5], ["Te", "4i", 0.1602, 0, 0.094], ["Te", "4i", 0.1645, 0, 0.5668], ["Te", "4i", 0.4955, 0, 0.7435]], "relaxed_in": "r²SCAN+rVV10", "starting_structure": "a calculated one from the Alexandria database"}, "values": {"sites": {"Ag1": {"Vzz_1e21_V_per_m2": -2.36, "asymmetry": 0.12}, "Ag2": {"Vzz_1e21_V_per_m2": 0.98, "asymmetry": 0.72}, "Bi": {"Vzz_1e21_V_per_m2": -3.92, "asymmetry": 0.36, "Vzz_axis": "towards a neighbouring Te", "isotope": "209Bi", "quadrupole_coupling_size_MHz": 40.0, "highest_NQR_line_MHz": 6.6}, "Ge": {"Vzz_1e21_V_per_m2": 0.79, "asymmetry": 0.08, "isotope": "73Ge", "quadrupole_coupling_size_MHz": 3.72, "highest_NQR_line_MHz": 0.62}, "Te1": {"Vzz_1e21_V_per_m2": 3.02, "asymmetry": 0.38}, "Te2": {"Vzz_1e21_V_per_m2": -4.05, "asymmetry": 0.64}, "Te3": {"Vzz_1e21_V_per_m2": 5.65, "asymmetry": 0.72}}}, "ground_state": {"method": "r²SCAN+rVV10", "program": "dft", "energy_above_hull_meV_per_atom": 39, "magnetic_order": "none"}, "notes_on_the_results": {"notes": ["At Bi, a coarser mesh of k-points changes the gradient by 6%.", "By Löwdin's projections, Bi's p orbital along the axis of Vzz holds 0.89 electrons, and the two across it 0.87 each on average. These counts move charge from anions to cations, so they compare only between sites with like neighbours, and to about 0.03 electron. In our tests an imbalance of under 0.2 electron followed the gradient poorly.", "At Ag1, Ag2, Ge, Te1, Te2 and Te3, a coarser mesh of k-points may change the gradient by up to a quarter, or by 0.04 × 10²¹ V/m² where it is small."]}, "run_times": {"this_property": ["r²SCAN+rVV10 single point with electric field gradients, 2 runs (12 atoms, 800 eV cutoff): 77 s (288 k-points) and 2.8 min (648 k-points) on 16 vCPUs (Intel Xeon).", "r²SCAN+rVV10 single point (12 atoms, 288 k-points): 27 s on 16 vCPUs (AMD EPYC).", "Together these used 72 vCPU-minutes."]}}